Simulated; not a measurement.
{"formula": "Pd5Au7", "space_group": "C2/m", "property": "plasma frequency and Fermi velocity", "method": {"name": "r²SCAN", "program": "The DFT code and BoltzTraP2 26.3.1", "known_error": "In our tests on 28 metals, its plasma frequencies missed the measured ones by 13% in the median and were mostly too high, most of all in the magnets Fe and FeSn, at 1.7 and 2.6 times the measured."}, "notes": ["BoltzTraP2 interpolated the bands from 2341 irreducible k-points. The sums over the Fermi surface are at 300 K, without spin–orbit coupling. The plasma frequency is Drude's, unscreened. All electrons are taken to have one mean free path λ, which isn't calculated. Correlations that make electrons heavier are left out."], "caution": "Some of these results are doubtful; see the notes after them.", "structure": {"cell": {"a": 8.659, "b": 4.78, "c": 10.021, "beta": 106.66}, "sites": [["Pd", "2a", 0, 0, 0], ["Pd", "4i", 0.1666, 0, 0.4987], ["Pd", "4i", 0.2518, 0, 0.2508], ["Au", "2d", 0, 0.5, 0.5], ["Au", "4i", 0.08, 0, 0.7472], ["Au", "4i", 0.3326, 0, -0.0005], ["Au", "4i", 0.413, 0, 0.7468]], "relaxed_in": "r²SCAN", "starting_structure": "a calculated one from the Alexandria database"}, "values": {"plasma_frequency_eV": 5.68, "rms_fermi_velocity_1e5_m_per_s": 7.3, "resistivity_times_mean_free_path_1e-16_ohm_m2": 12.2, "lowest_plasma_frequency_eV": 5.14, "highest_plasma_frequency_eV": 6.07, "resistivity_times_mean_free_path_along_best_axis_1e-16_ohm_m2": 10.8, "resistivity_times_mean_free_path_along_worst_axis_1e-16_ohm_m2": 14.1}, "ground_state": {"method": "r²SCAN", "program": "dft", "energy_above_hull_meV_per_atom": 45, "magnetic_order": "none"}, "notes_on_the_results": {"notes": ["The plasma frequency is 6.07 eV at 7° from a, 5.78 along b and 5.14 at 7° from the normal to the ab plane, with a root mean square of 5.68.", "The resistivity times λ is 10.8 × 10⁻¹⁶ Ω m² at 9° from a, 12.2 along b and 14.1 at 9° from the normal to the ab plane, with a harmonic mean of 12.2.", "These figures aren't quite converged: between the two densest k-meshes that were used, the lowest, the middle and the highest plasma frequency differ by 0.23, 0.20 and 0.18 eV, and their root mean square by 4%.", "A check of the slopes at some points suggests that the interpolation makes the plasma frequency about 4% too low.", "The remaining notes are on the crystal's structure and ground state.", "Another structure of this formula, one from Alexandria in space group C2/m too but with its atoms arranged differently, lies 15 meV per atom below the crystal."]}, "run_times": {"this_property": ["r²SCAN single point with band energies, 10 runs (12 atoms, 240 k-points): from 26 s (bands at 320 k-points) to 1.7 min (bands at 781 k-points) on 16 vCPUs, summing to 9.1 min.", "BoltzTraP2, band interpolation and Boltzmann transport, 4 runs (12 atoms, 9 bands): from 22 s (112 irreducible k-points) to 63 s (2,341 irreducible k-points) on 4 vCPUs (AMD EPYC), summing to 2.3 min.", "Together these used 2.6 vCPU-hours."]}}